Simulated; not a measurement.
{"formula": "Ni3InAs", "space_group": "Pmmn", "property": "band gap", "method": {"name": "HSE06, without phonons or spin–orbit coupling", "program": "dft", "known_error": "In our tests HSE06 closed several narrow gaps, of up to 0.3 eV, and an optical one of 0.75 eV. A zero can also be false where the real crystal has a lower symmetry."}, "caution": "The crystal's structure or ground state is in some doubt; see the notes after the results.", "structure": {"origin_choice": 2, "cell": {"a": 3.765, "b": 5.019, "c": 7.248}, "sites": [["Ni", "2a", 0.25, 0.25, 0.0771], ["Ni", "4e", 0.25, 0.5003, 0.765], ["In", "2a", 0.25, 0.25, 0.4441], ["As", "2b", 0.25, 0.75, 0.122]], "relaxed_in": "r²SCAN", "starting_structure": "a calculated one from the Open Quantum Materials Database"}, "values": {"band_gap_eV": 0.0, "band_gap_with_spin_orbit_eV": null}, "ground_state": {"method": "r²SCAN", "program": "dft", "energy_above_hull_meV_per_atom": 25, "band_gap_eV": 0.0, "magnetic_order": "none"}, "notes_on_the_results": {"notes": ["HSE06 with spin–orbit coupling wasn't run, since so plain a metal would have no gap with it either.", "The remaining notes are on the crystal's structure and ground state.", "Another structure of this formula, one from OQMD in space group P2_1/m, lies 7 meV per atom below the crystal."]}, "run_times": {"this_property": ["HSE06 single point with band energies (10 atoms, 108 k-points, bands at 7 k-points): 26 s on 16 vCPUs (Intel Xeon)."]}}